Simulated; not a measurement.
{"formula": "Th2Ni7", "space_group": "R-3m", "property": "Bader charges", "method": {"name": "r²SCAN, with Bader's analysis of the density", "program": "our DFT code", "known_error": "In our tests on over 100 crystals, our DFT code's and VASP's mean charges of an element differed by 0.01 e in the median, and by about 0.3 e at most, in perchlorates, where our DFT code's match a calculation with all the electrons."}, "notes": ["Sites are numbered by element in the order of the structure's list, and are given only where an element's atoms differ by 0.05 e or more.", "A Bader charge is not an oxidation state: in a salt it's usually smaller, and in an alloy it also counts how the atoms share the space.", "Our own script averages the atoms' charges, and gives any maximum of the density on a bond between two like atoms of a non-metal or metalloid to those atoms.", "Electrons between the atoms, as in an electride, count as an atom's unless the density has a maximum there.", "The values leave out spin–orbit coupling."], "caution": "The crystal's structure or ground state is in some doubt; see the notes after the results.", "structure": {"cell": {"a": 4.953, "c": 36.733}, "sites": [["Th", "6c", 0, 0, 0.355], ["Th", "6c", 0, 0, 0.4506], ["Ni", "3a", 0, 0, 0], ["Ni", "6c", 0, 0, 0.1122], ["Ni", "6c", 0, 0, 0.2213], ["Ni", "9d", 0.5, 0, 0.5], ["Ni", "18h", 0.1663, 0.8337, 0.7244]], "relaxed_in": "r²SCAN", "starting_structure": "a calculated one from the Materials Project"}, "values": {"mean_charges_e": {"Th": 1.48, "Ni": -0.42}, "charges_of_unlike_sites_e": {"Th1": 1.3, "Th2": 1.65, "Ni1": -0.57, "Ni2": -0.34, "Ni3": -0.35, "Ni4": -0.37, "Ni5": -0.47}, "mean_basin_volumes_Å3": {"Th": 20.2, "Ni": 12.8}}, "ground_state": {"method": "r²SCAN", "program": "our DFT code", "energy_above_hull_meV_per_atom": 0, "magnetic_order": "ferromagnetic", "kind_of_order_is_decided_in_this_method": false}, "notes_on_the_results": {"notes": ["The remaining notes are on the crystal's structure and ground state.", "The magnetic order is undecided, since the lowest states are too close to rank with confidence. DFT often gives a metal weak moments that the real one lacks, so this one's may not be real."]}, "run_times": {"this_property": ["Our DFT code, r²SCAN single point with Bader charges (18 atoms, 400 k-points, spin-polarised): 73 s on 16 vCPUs (AMD EPYC)."]}}